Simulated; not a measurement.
{"formula": "CaGe2O5", "space_group": "P-1", "property": "Raman spectrum", "method": {"name": "harmonic modes at Γ, from force constants, Born charges and Raman tensors by perturbation theory in r²SCAN, with Placzek's formula for a powder's areas at 532 nm and 300 K, off resonance", "program": "The DFT code, with our own scripts for the modes, their symmetries and their areas", "known_error": "In our tests on 40 insulators, half of 110 measured Raman lines were met within 1.4%, and nine in ten within 7%; the line of largest area was the one that is measured strongest in 8 of 10 crystals (whose spectra we took from memory), and no efficiency was set against a measured one."}, "notes": ["Strongest means of largest area. Widths aren't calculated, and a narrow line may stand taller.", "Only a few kinds of bond are examined in naming a mode's motion, so it may also stretch others.", "The remaining notes are on the crystal's structure and ground state.", "The gap in r²SCAN is typically 20 to 30% too narrow, by our tests."], "caution": "Some of these results are doubtful; see the notes after them.", "structure": {"cell": {"a": 5.424, "b": 5.536, "c": 6.882, "alpha": 105.19, "beta": 101.96, "gamma": 106.73}, "sites": [["Ca", "2i", 0.3387, 0.6807, 0.2308], ["Ge", "1a", 0, 0, 0], ["Ge", "1b", 0, 0, 0.5], ["Ge", "2i", 0.3113, 0.6807, 0.7421], ["O", "2i", 0.068, 0.9299, 0.2459], ["O", "2i", 0.0787, 0.6851, 0.8849], ["O", "2i", 0.2597, 0.3571, 0.5812], ["O", "2i", 0.3, 0.8867, 0.589], ["O", "2i", 0.3777, 0.2346, 0.0656]], "relaxed_in": "r²SCAN", "starting_structure": "a measured one from the Crystallography Open Database"}, "values": {"lines_allowed_by_symmetry": 21, "strongest_line_cm-1": 825, "strongest_line_percent_of_area": 20, "strongest_line_efficiency_1e-9_per_cm_per_sr": 64, "total_efficiency_1e-9_per_cm_per_sr": 320, "lines": [{"frequency_cm-1": 102, "symmetry": "Ag", "area_percent_of_strongest": 4, "kinetic_energy_and_motion": "Ca 58%, O 32%"}, {"frequency_cm-1": 121, "symmetry": "Ag", "area_percent_of_strongest": 11, "kinetic_energy_and_motion": "O 54%, Ge 39%"}, {"frequency_cm-1": 151, "symmetry": "Ag", "area_percent_of_strongest": 15, "kinetic_energy_and_motion": "Ge 41%, O 40%, Ca 19%"}, {"frequency_cm-1": 187, "symmetry": "Ag", "area_percent_of_strongest": 5, "kinetic_energy_and_motion": "Ge 44%, Ca 35%, O 21%"}, {"frequency_cm-1": 231, "symmetry": "Ag", "area_percent_of_strongest": 6, "kinetic_energy_and_motion": "O 62%, Ca 29%"}, {"frequency_cm-1": 258, "symmetry": "Ag", "area_percent_of_strongest": 7, "kinetic_energy_and_motion": "Ca 68%, Ge 17%"}, {"frequency_cm-1": 272, "symmetry": "Ag", "area_percent_of_strongest": 69, "kinetic_energy_and_motion": "O 54%, Ge 27%, Ca 19%"}, {"frequency_cm-1": 289, "symmetry": "Ag", "area_percent_of_strongest": 15, "kinetic_energy_and_motion": "O 47%, Ca 43%"}, {"frequency_cm-1": 316, "symmetry": "Ag", "area_percent_of_strongest": 2, "kinetic_energy_and_motion": "O 71%, Ge 21%"}, {"frequency_cm-1": 343, "symmetry": "Ag", "area_percent_of_strongest": 31, "kinetic_energy_and_motion": "O 95%"}, {"frequency_cm-1": 353, "symmetry": "Ag", "area_percent_of_strongest": 25, "kinetic_energy_and_motion": "O 96%"}, {"frequency_cm-1": 412, "symmetry": "Ag", "area_percent_of_strongest": 9, "kinetic_energy_and_motion": "O 88%"}, {"frequency_cm-1": 452, "symmetry": "Ag", "area_percent_of_strongest": 2, "kinetic_energy_and_motion": "O 85%"}, {"frequency_cm-1": 464, "symmetry": "Ag", "area_percent_of_strongest": 36, "kinetic_energy_and_motion": "O 96%"}, {"frequency_cm-1": 491, "symmetry": "Ag", "area_percent_of_strongest": 9, "kinetic_energy_and_motion": "O 95%"}, {"frequency_cm-1": 532, "symmetry": "Ag", "area_percent_of_strongest": 97, "kinetic_energy_and_motion": "O 92%"}, {"frequency_cm-1": 659, "symmetry": "Ag", "area_percent_of_strongest": 9, "kinetic_energy_and_motion": "O 92%; stretches Ge–O"}, {"frequency_cm-1": 706, "symmetry": "Ag", "area_percent_of_strongest": 22, "kinetic_energy_and_motion": "O 86%; stretches Ge–O"}, {"frequency_cm-1": 743, "symmetry": "Ag", "area_percent_of_strongest": 21, "kinetic_energy_and_motion": "O 86%; stretches Ge–O"}, {"frequency_cm-1": 825, "symmetry": "Ag", "area_percent_of_strongest": 100, "kinetic_energy_and_motion": "O 100%; stretches Ge–O"}, {"frequency_cm-1": 875, "symmetry": "Ag", "area_percent_of_strongest": 14, "kinetic_energy_and_motion": "O 93%; stretches Ge–O"}], "optical_modes_by_where_symmetry_allows_them": {"Raman": "21Ag", "infrared": "24Au"}, "mean_electronic_permittivity": 3.54}, "ground_state": {"method": "r²SCAN", "program": "dft", "energy_above_hull_meV_per_atom": 0, "magnetic_order": "none"}, "notes_on_the_results": {"notes": ["The line at 532 cm⁻¹ is 97% as strong as the strongest, so a small error could make them change places.", "In the vibration at 825 cm⁻¹, with the largest move of an atom taken as 0.1 Å, the first-order changes of length include −0.08 to +0.10 Å for Ge–O (1.75 to 1.97 Å long, and changing most at 1.75) and −0.04 to +0.01 Å for Ca–O (2.29 to 2.52 Å long, and changing most at 2.37).", "A separate calculation of its harmonic spectrum, by frozen waves, found no imaginary mode at its own wavevectors."]}, "run_times": {"this_property": ["r²SCAN DFPT Γ-point phonons, permittivity and Born charges with their ground state (16 atoms, 60 k-points, further k-points of its own for the field's response): 38 s on 16 vCPUs (AMD EPYC).", "r²SCAN DFPT Raman tensors and χ⁽²⁾ with their ground state (16 atoms, 3×3×3 k-mesh, 100-point k-mesh for the density and further k-points of its own for the field's response): 4.0 min on 16 vCPUs (AMD EPYC).", "Together these used 75 vCPU-minutes."]}}